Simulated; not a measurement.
{"material": "amorphous C₆₉H₃₁ at 1.960 g/cm³", "family": "covalent amorphous films", "design": {"base": "C", "second": "H", "second_percent": 31, "third": null, "third_percent": 0, "fourth": null, "fourth_percent": 0, "packing": 71}, "nominal_atomic_percent": {"C": 69.0, "H": 31.0}, "method": "One cell of this glass, which learned potentials quenched from the melt and DFT then relaxed. One cell's values scatter about the glass's. Springs hindered gas molecules from forming while it was hot, and where there is Si they also hinder any O from bonding to C or H. The density is an input. So fast a quench leaves far more dangling bonds than a real film has, and the composition may really crystallise or unmix. VASP then calculated the cells in r²SCAN+rVV10 at one k-point, without spin. A cell counts as relaxed if no force is over 0.15 eV/Å. A learned potential proposes how the ions follow a strain or a field, and directions in which it slides are pinned. That can leave one cell's modulus a fifth too high. The moduli are Voigt's averages, an upper bound. Neighbours are counted within 0.4 Å of the sum of their covalent radii but not across four-membered rings, and their means are over the atoms other than hydrogen. The mean bond length averages each kind of bond's median, and leaves out bonds to hydrogen. The formation energy is from the elements' crystals and molecules, whose runs had their own cutoff and k-meshes, with no correction. The electrons' responses are plain r²SCAN's. The spectrum is of independent electrons on a finer mesh, with the empty bands raised by HSE06's shift. The index is at 633 nm, from ε∞ in a finite field, with that spectrum's dispersion. A defect's absorption can pull a cell's index below √ε∞.", "check_against_measurements": {"summary": "Against measurements on deposited films, at their measured densities, this method's mean error, and its root-mean-square error in a change, were: Young's modulus 15% high and 31% (9 cases, and 4 with no value); index 31% high and 76% (10 cases, and 7 with no value); dielectric constant κ 4% low and 23% (13 cases, and 1 with no value). Over amorphous materials of all sorts, they were 1% high and 2% for 50 bond lengths, and 1% high and 13% for 53 coordination numbers. The index did no better than predicting no change. No formation energy or thermal conductivity was compared.", "properties": {"Young's modulus": {"bar": "missed, with an error in a change of 31%, against a bar of 22% and 143% for predicting no change", "least_change_taken_as_resolved": "37%"}, "dielectric constant κ": {"bar": "missed, with an error in a change of 23%, against a bar of 15% and 40% for predicting no change", "least_change_taken_as_resolved": "27%"}, "mean bond length": {"bar": "missed, with an error in a change of 2.7% among films, against a bar of 2% and 22% for predicting no change", "least_change_taken_as_resolved": "4%"}, "mean coordination number": {"bar": "missed, with an error in a change of 13% (15% among films), against a bar of 10% and 69% for predicting no change", "least_change_taken_as_resolved": "17%"}}, "failed": {"refractive index": "an error in a change of 76%, against a bar of 3.5% and 18% for predicting no change"}}, "atoms_in_the_cell": {"C": 89, "H": 40}, "density_g_per_cm3": 1.96, "youngs_modulus_gpa": 151.247, "mean_coordination": 3.191, "mean_bond_length_angstrom": 1.42, "formation_energy_ev_per_atom": 0.208, "pressure_gpa": 8.446, "bulk_modulus_gpa": 111.325, "shear_modulus_gpa": 59.379, "failures": [], "structure_from_the_learned_potential": {"cubic_cell_side_angstrom": 9.795, "positions_angstrom": {"C": [[8.58, 2.672, 6.753], [1.203, 8.062, 6.981], [1.556, 7.545, 2.703], [7.345, 1.666, 0.028], [4.82, 5.494, 2.434], [7.987, 4.067, 0.458], [3.882, 4.001, 6.686], [2.645, 1.095, 4.177], [5.345, 4.958, 3.607], [2.343, 8.78, 7.313], [8.923, 7.132, 6.37], [9.489, 0.006, 6.319], [8.032, 3.022, 4.092], [4.762, 3.751, 4.231], [8.272, 4.092, 1.936], [0.041, 8.341, 6.107], [7.059, 2.963, 0.074], [4.25, 0.629, 2.296], [9.324, 0.571, 7.71], [1.044, 6.807, 7.487], [9.026, 0.038, 8.892], [7.419, 1.998, 4.83], [5.098, 1.305, 5.965], [0.276, 7.41, 2.265], [2.664, 5.193, 4.704], [6.36, 5.613, 4.216], [6.795, 7.762, 5.278], [3.178, 0.998, 1.328], [5.315, 1.007, 4.533], [0.779, 2.719, 8.13], [8.918, 8.223, 2.47], [5.167, 6.81, 2.008], [9.725, 4.747, 6.993], [5.663, 9.612, 0.475], [7.402, 2.022, 6.232], [4.849, 9.731, 7.791], [2.859, 7.004, 8.958], [3.134, 8.24, 8.364], [7.758, 3.109, 2.729], [0.725, 0.814, 5.552], [4.74, 6.852, 6.267], [6.581, 6.968, 3.997], [8.764, 4.059, 4.74], [8.668, 0.981, 0.221], [4.304, 2.773, 3.226], [1.75, 2.123, 8.917], [3.94, 3.228, 1.971], [0.937, 2.089, 2.152], [7.238, 9.765, 3.314], [2.86, 0.025, 6.49], [4.145, 1.282, 3.641], [8.597, 9.345, 3.203], [5.266, 8.286, 9.714], [4.628, 7.25, 0.804], [0.792, 4.124, 7.927], [1.716, 4.872, 8.664], [7.56, 6.965, 6.252], [3.638, 6.48, 0.195], [9.453, 2.027, 7.589], [6.563, 7.598, 9.256], [6.019, 0.682, 8.041], [4.821, 4.668, 7.373], [2.119, 8.609, 3.455], [6.667, 0.966, 4.135], [6.33, 1.377, 6.851], [5.512, 5.828, 6.87], [1.705, 0.786, 1.943], [3.516, 4.054, 5.227], [5.325, 9.765, 1.872], [4.05, 4.627, 1.661], [9.286, 5.077, 3.901], [6.206, 8.977, 2.708], [4.378, 8.766, 8.633], [9.739, 6.147, 6.936], [2.025, 0.131, 3.221], [2.071, 0.679, 5.51], [5.334, 7.828, 5.557], [2.62, 2.904, 9.716], [1.871, 6.229, 8.403], [8.971, 3.901, 6.138], [6.882, 5.946, 6.942], [6.031, 7.608, 2.854], [9.084, 5.086, 2.531], [4.178, 0.364, 6.667], [6.327, 0.702, 9.43], [3.403, 5.136, 0.56], [2.568, 4.304, 9.585], [3.349, 2.395, 0.985], [9.742, 6.096, 1.615]], "H": [[4.627, 2.293, 6.082], [0.342, 8.258, 5.053], [7.432, 5.236, 7.541], [6.992, 8.085, 8.39], [6.02, 3.228, 9.718], [7.557, 5.024, 0.153], [1.483, 2.838, 2.715], [2.875, 3.182, 5.134], [7.223, 8.738, 5.115], [7.109, 2.361, 2.307], [6.367, 6.563, 9.027], [8.991, 8.762, 9.048], [9.106, 6.262, 0.744], [1.159, 0.117, 1.277], [3.671, 6.807, 6.361], [5.541, 3.335, 4.863], [9.435, 1.731, 0.301], [0.863, 5.639, 1.233], [4.77, 8.559, 5.002], [8.068, 7.786, 1.973], [8.631, 0.441, 1.159], [0.675, 2.582, 1.23], [9.359, 0.092, 3.737], [2.188, 6.676, 2.581], [0.064, 5.879, 4.338], [5.089, 4.293, 8.352], [2.195, 4.885, 3.77], [1.735, 1.049, 9.009], [1.872, 5.421, 5.411], [3.232, 6.095, 4.511], [0.31, 1.469, 4.793], [2.736, 8.311, 4.298], [3.257, 0.358, 0.452], [6.82, 5.12, 5.038], [8.543, 0.222, 5.826], [0.013, 1.884, 2.68], [3.372, 3.213, 7.23], [8.934, 3.984, 9.712], [7.275, 7.644, 0.279], [2.188, 2.051, 3.977]]}}, "structure_relaxed_by_dft": {"cubic_cell_side_angstrom": 9.795, "positions_angstrom": {"C": [[8.59, 2.685, 6.743], [1.194, 8.061, 6.997], [1.569, 7.52, 2.679], [7.342, 1.679, 0.025], [4.834, 5.484, 2.459], [7.999, 4.072, 0.419], [3.828, 4.034, 6.688], [2.651, 1.067, 4.177], [5.372, 4.946, 3.634], [2.347, 8.772, 7.311], [8.902, 7.136, 6.414], [9.482, 0.018, 6.343], [8.061, 3.023, 4.067], [4.762, 3.747, 4.266], [8.28, 4.094, 1.901], [0.021, 8.344, 6.137], [7.057, 2.983, 0.035], [4.255, 0.606, 2.295], [9.301, 0.584, 7.734], [1.031, 6.811, 7.521], [9.02, 0.04, 8.917], [7.414, 2.022, 4.817], [5.117, 1.297, 5.975], [0.283, 7.413, 2.243], [2.635, 5.185, 4.661], [6.388, 5.608, 4.239], [6.806, 7.783, 5.295], [3.202, 0.983, 1.317], [5.31, 1.015, 4.523], [0.754, 2.714, 8.161], [8.932, 8.241, 2.464], [5.164, 6.809, 2.035], [9.736, 4.737, 6.989], [5.709, 9.592, 0.487], [7.415, 2.034, 6.223], [4.852, 9.723, 7.8], [2.86, 6.993, 8.97], [3.149, 8.219, 8.353], [7.797, 3.094, 2.694], [0.719, 0.806, 5.554], [4.703, 6.892, 6.228], [6.591, 6.973, 4.018], [8.767, 4.078, 4.718], [8.668, 1.003, 0.239], [4.341, 2.741, 3.248], [1.751, 2.119, 8.938], [3.998, 3.198, 1.966], [0.971, 2.087, 2.164], [7.25, 9.78, 3.317], [2.862, 0.017, 6.494], [4.129, 1.247, 3.651], [8.616, 9.379, 3.178], [5.274, 8.272, 9.727], [4.622, 7.259, 0.834], [0.773, 4.123, 7.953], [1.69, 4.873, 8.708], [7.536, 6.979, 6.289], [3.638, 6.474, 0.224], [9.419, 2.046, 7.638], [6.568, 7.546, 9.295], [6.056, 0.639, 8.036], [4.748, 4.722, 7.382], [2.129, 8.574, 3.45], [6.675, 0.985, 4.119], [6.364, 1.337, 6.85], [5.447, 5.875, 6.866], [1.726, 0.775, 1.932], [3.495, 4.059, 5.215], [5.343, 9.755, 1.879], [4.087, 4.608, 1.673], [9.258, 5.112, 3.873], [6.226, 8.972, 2.701], [4.388, 8.741, 8.628], [9.738, 6.146, 6.956], [2.039, 0.097, 3.211], [2.063, 0.667, 5.51], [5.328, 7.85, 5.509], [2.625, 2.9, 9.723], [1.856, 6.229, 8.446], [8.982, 3.91, 6.117], [6.828, 5.978, 6.962], [6.032, 7.602, 2.874], [9.075, 5.103, 2.498], [4.178, 0.372, 6.679], [6.35, 0.685, 9.433], [3.41, 5.129, 0.582], [2.562, 4.301, 9.606], [3.382, 2.389, 0.982], [9.73, 6.11, 1.579]], "H": [[4.712, 2.312, 6.113], [0.297, 8.248, 5.073], [7.36, 5.263, 7.58], [7.008, 8.027, 8.426], [6.017, 3.255, 9.669], [7.592, 5.041, 0.106], [1.546, 2.836, 2.709], [2.866, 3.176, 5.119], [7.27, 8.747, 5.148], [7.172, 2.33, 2.258], [6.364, 6.503, 9.085], [8.988, 8.762, 9.084], [9.082, 6.292, 0.714], [1.169, 0.125, 1.252], [3.626, 6.856, 6.296], [5.537, 3.371, 4.93], [9.442, 1.752, 0.31], [0.84, 5.648, 1.171], [4.786, 8.576, 4.92], [8.074, 7.803, 1.974], [8.629, 0.477, 1.19], [0.696, 2.584, 1.245], [9.382, 0.171, 3.665], [2.2, 6.649, 2.524], [0.011, 5.939, 4.308], [4.989, 4.386, 8.388], [2.164, 4.856, 3.731], [1.739, 1.041, 9.043], [1.841, 5.436, 5.365], [3.213, 6.082, 4.448], [0.298, 1.46, 4.793], [2.702, 8.261, 4.327], [3.277, 0.337, 0.441], [6.858, 5.131, 5.069], [8.538, 0.216, 5.836], [0.054, 1.902, 2.716], [3.327, 3.234, 7.23], [8.952, 3.966, 9.678], [7.272, 7.604, 0.33], [2.194, 2.025, 3.971]]}}, "run_times": ["melt and quenches on learned NEPs in LAMMPS, and an anneal on PET-MAD-S 1.6, 6 runs (129 atoms): 4,487 to 7,180 s each on 4 vCPUs (AMD EPYC, Intel Xeon).", "r²SCAN+rVV10 relaxation in VASP, 6 runs (129 atoms): 248 to 2,047 s each on 16 vCPUs (AMD EPYC, Intel Xeon).", "a step, with no result, 4 runs: 52 to 72 s each on 16 vCPUs (AMD EPYC, Intel Xeon).", "r²SCAN+rVV10 elastic constants in VASP, 6 runs (129 atoms): 552 to 1,976 s each on 16 vCPUs (AMD EPYC, Intel Xeon).", "HSE06 levels in VASP, 4 runs (129 atoms): 66 to 571 s each on 16 vCPUs (AMD EPYC, Intel Xeon).", "r²SCAN optical spectrum in VASP, 4 runs (129 atoms): 319 to 388 s each on 16 vCPUs (AMD EPYC, Intel Xeon)."]}